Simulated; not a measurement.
{"material": "amorphous La₀.₈P₀.₂O₁.₇ on 4H-SiC", "family": "amorphous insulators on GaN and silicon carbide", "design": {"channel": "4H-SiC", "host": "La", "guest": "P", "share": 0.2, "nitrogen": 0}, "what": "one periodic stack of amorphous La₀.₈P₀.₂O₁.₇ and 4H-SiC(0001), with two interfaces", "formula": "La27C120H24O70P7Si120", "method": "Quenched from the melt with the learned potential PET-MAD, and partly relaxed in r²SCAN with the channel's inner planes held. The barriers use this stack's line-up, HSE06 edges for the channel, and dielectric-dependent PBE0 edges for the vibrating glass. The channel is two mirrored halves, whose backs are capped with hydrogen and face each other across a gap.", "check_against_measurements": {"summary": "Barriers for holes were compared with 18 photoemission values from three groups, mostly of simple oxides on GaN. A change of insulator within one group's values was 0.63 eV off, against 1.03 eV for predicting no change, but among the metal oxides alone it was hardly better than predicting no change. Barriers for electrons failed the same check (1.6 eV off, no better than no change), and oxynitrides, the interface's own dipole and the other properties are unchecked.", "properties": {"barrier for holes": {"bar": "missed, with an error in a change of 0.63 eV, where 0.5 was allowed and predicting no change gives 1.03", "least_change_taken_as_resolved": "0.65 eV"}}, "failed": {"barrier for electrons": "an error in a change of 1.63 eV, against a bar of 0.50 and 1.60 for predicting no change"}}, "known_limit": "Against 12 measured cases on GaN and SiC, ten of this method's conduction edges were within about 0.8 eV, as often high as low. MgO's was about 3 eV too low, and that of an oxide of Al and Ti 1.5 eV too high. So a change in the barrier for electrons between insulators was no better than predicting none.", "caveats": ["By our own rule, a cell is partly crystallised if its cations' strongest Bragg peak is over half a perfect crystal's. Glassy ones have 0.15 to 0.4 of it, and some lie between.", "The hybrid's gaps of these glasses can miss those of real films by about 2 eV either way. Silica's is 9.9 eV against a measured 8.9 (Afanas'ev and Stesmans, 2000), and MgO's barriers on GaN are 2.3 eV for holes and 0.1 for electrons, against a measured 1.2 and 2.8 (Supardan and colleagues, 2019)."], "quench_ps": 13.8, "partly_crystallised": false, "strongest_bragg_peak_of_the_cations": 0.332, "barriers_ev": {"electrons": 0.734, "holes": 2.002}, "r2scan_gap_at_one_k_point_ev": 1.81, "largest_force_left_ev_angstrom": 0.777, "structure_from_learned_potential": {"lattice_angstrom": [[9.228, 5.328, 0.0], [-9.228, 5.328, 0.0], [0.0, 0.0, 46.191]], "sites_fractional": [["Si", 0.0005, 0.5043, 0.5965], ["Si", 0.1675, 0.836, 0.5919], ["Si", 0.0014, 0.0076, 0.5932], ["Si", 0.1656, 0.3332, 0.5946], ["Si", 0.337, 0.6606, 0.5942], ["Si", 0.3343, 0.1665, 0.5947], ["Si", 0.506, 0.4995, 0.5923], ["Si", 0.6673, 0.8325, 0.5946], ["Si", 0.4904, 0.988, 0.592], ["Si", 0.6665, 0.3341, 0.5935], ["Si", 0.8385, 0.6752, 0.5929], ["Si", 0.8278, 0.1662, 0.5952], ["C", 0.1695, 0.667, 0.5809], ["C", 0.3318, 0.0008, 0.5787], ["C", 0.1694, 0.1699, 0.5797], ["C", 0.3344, 0.4962, 0.5795], ["C", 0.5008, 0.8277, 0.5793], ["C", 0.5002, 0.3307, 0.5792], ["C", 0.6698, 0.67, 0.5793], ["C", 0.831, 0.0009, 0.5803], ["C", 0.6611, 0.1626, 0.5802], ["C", 0.8349, 0.5031, 0.5803], ["C", 0.0032, 0.8397, 0.579], ["C", 0.9977, 0.3347, 0.5813], ["Si", 0.167, 0.6667, 0.5395], ["Si", 0.3326, 0.0002, 0.5385], ["Si", 0.1676, 0.1676, 0.5392], ["Si", 0.3331, 0.499, 0.5391], ["Si", 0.5005, 0.8319, 0.5388], ["Si", 0.4996, 0.3323, 0.5389], ["Si", 0.6672, 0.6677, 0.5388], ["Si", 0.8325, 0.0001, 0.5394], ["Si", 0.6658, 0.166, 0.5393], ["Si", 0.8338, 0.5004, 0.5394], ["Si", 0.0011, 0.8347, 0.5386], ["Si", 0.9994, 0.3337, 0.5399], ["C", 0.1667, 0.5, 0.5253], ["C", 0.3333, 0.8333, 0.5253], ["C", 0.1667, 1.0, 0.5253], ["C", 0.3333, 0.3333, 0.5253], ["C", 0.5, 0.6667, 0.5253], ["C", 0.5, 0.1667, 0.5253], ["C", 0.6667, 0.5, 0.5253], ["C", 0.8333, 0.8333, 0.5253], ["C", 0.6667, 1.0, 0.5253], ["C", 0.8333, 0.3333, 0.5253], ["C", 0.0, 0.6667, 0.5253], ["C", 0.0, 0.1667, 0.5253], ["Si", 0.1667, 0.5, 0.4843], ["Si", 0.3333, 0.8333, 0.4843], ["Si", 0.1667, 1.0, 0.4843], ["Si", 0.3333, 0.3333, 0.4843], ["Si", 0.5, 0.6667, 0.4843], ["Si", 0.5, 0.1667, 0.4843], ["Si", 0.6667, 0.5, 0.4843], ["Si", 0.8333, 0.8333, 0.4843], ["Si", 0.6667, 1.0, 0.4843], ["Si", 0.8333, 0.3333, 0.4843], ["Si", 0.0, 0.6667, 0.4843], ["Si", 0.0, 0.1667, 0.4843], ["C", 0.1667, 0.6667, 0.4706], ["C", 0.3333, 0.0, 0.4706], ["C", 0.1667, 0.1667, 0.4706], ["C", 0.3333, 0.5, 0.4706], ["C", 0.5, 0.8333, 0.4706], ["C", 0.5, 0.3333, 0.4706], ["C", 0.6667, 0.6667, 0.4706], ["C", 0.8333, 0.0, 0.4706], ["C", 0.6667, 0.1667, 0.4706], ["C", 0.8333, 0.5, 0.4706], ["C", 0.0, 0.8333, 0.4706], ["C", 0.0, 0.3333, 0.4706], ["Si", 0.1667, 0.6667, 0.4297], ["Si", 0.3333, 0.0, 0.4297], ["Si", 0.1667, 0.1667, 0.4297], ["Si", 0.3333, 0.5, 0.4297], ["Si", 0.5, 0.8333, 0.4297], ["Si", 0.5, 0.3333, 0.4297], ["Si", 0.6667, 0.6667, 0.4297], ["Si", 0.8333, 0.0, 0.4297], ["Si", 0.6667, 0.1667, 0.4297], ["Si", 0.8333, 0.5, 0.4297], ["Si", 0.0, 0.8333, 0.4297], ["Si", 0.0, 0.3333, 0.4297], ["C", 1.0, 0.5, 0.4162], ["C", 0.1667, 0.8333, 0.4162], ["C", 0.0, 0.0, 0.4162], ["C", 0.1667, 0.3333, 0.4162], ["C", 0.3333, 0.6667, 0.4162], ["C", 0.3333, 0.1667, 0.4162], ["C", 0.5, 0.5, 0.4162], ["C", 0.6667, 0.8333, 0.4162], ["C", 0.5, 1.0, 0.4162], ["C", 0.6667, 0.3333, 0.4162], ["C", 0.8333, 0.6667, 0.4162], ["C", 0.8333, 0.1667, 0.4162], ["Si", 1.0, 0.5, 0.3752], ["Si", 0.1667, 0.8333, 0.3752], ["Si", 0.0, 0.0, 0.3752], ["Si", 0.1667, 0.3333, 0.3752], ["Si", 0.3333, 0.6667, 0.3752], ["Si", 0.3333, 0.1667, 0.3752], ["Si", 0.5, 0.5, 0.3752], ["Si", 0.6667, 0.8333, 0.3752], ["Si", 0.5, 1.0, 0.3752], ["Si", 0.6667, 0.3333, 0.3752], ["Si", 0.8333, 0.6667, 0.3752], ["Si", 0.8333, 0.1667, 0.3752], ["C", 0.1667, 0.6667, 0.3616], ["C", 0.3333, 0.0, 0.3616], ["C", 0.1667, 0.1667, 0.3616], ["C", 0.3333, 0.5, 0.3616], ["C", 0.5, 0.8333, 0.3616], ["C", 0.5, 0.3333, 0.3616], ["C", 0.6667, 0.6667, 0.3616], ["C", 0.8333, 0.0, 0.3616], ["C", 0.6667, 0.1667, 0.3616], ["C", 0.8333, 0.5, 0.3616], ["C", 0.0, 0.8333, 0.3616], ["C", 0.0, 0.3333, 0.3616], ["H", 0.1667, 0.6667, 0.3384], ["H", 0.3333, 0.0, 0.3384], ["H", 0.1667, 0.1667, 0.3384], ["H", 0.3333, 0.5, 0.3384], ["H", 0.5, 0.8333, 0.3384], ["H", 0.5, 0.3333, 0.3384], ["H", 0.6667, 0.6667, 0.3384], ["H", 0.8333, 0.0, 0.3384], ["H", 0.6667, 0.1667, 0.3384], ["H", 0.8333, 0.5, 0.3384], ["H", 0.0, 0.8333, 0.3384], ["H", 0.0, 0.3333, 0.3384], ["Si", 0.0011, 0.4994, 0.9997], ["Si", 0.1677, 0.8342, 0.9972], ["Si", 0.9968, 0.9999, 0.9992], ["Si", 0.1648, 0.3284, 0.9989], ["Si", 0.3312, 0.6651, 0.9986], ["Si", 0.3392, 0.1698, 0.9995], ["Si", 0.5022, 0.5019, 0.9968], ["Si", 0.6617, 0.8348, 0.9994], ["Si", 0.5014, 0.003, 0.9987], ["Si", 0.673, 0.3397, 0.9991], ["Si", 0.8343, 0.6693, 0.9986], ["Si", 0.8326, 0.167, 0.0091], ["C", 0.1664, 0.6674, 0.013], ["C", 0.3342, 0.0004, 0.013], ["C", 0.167, 0.1648, 0.0132], ["C", 0.3325, 0.4977, 0.0122], ["C", 0.4968, 0.8342, 0.0134], ["C", 0.5046, 0.3375, 0.013], ["C", 0.6663, 0.6688, 0.0126], ["C", 0.8313, 0.9989, 0.0146], ["C", 0.6665, 0.1692, 0.0141], ["C", 0.8366, 0.5038, 0.0137], ["C", 0.0012, 0.8354, 0.0127], ["C", 0.0016, 0.3332, 0.0145], ["Si", 0.1668, 0.6676, 0.0538], ["Si", 0.3328, 0.9992, 0.0538], ["Si", 0.1673, 0.1663, 0.054], ["Si", 0.3337, 0.4995, 0.0535], ["Si", 0.4986, 0.8329, 0.054], ["Si", 0.501, 0.3349, 0.0538], ["Si", 0.666, 0.6663, 0.0536], ["Si", 0.833, 0.9987, 0.0555], ["Si", 0.6655, 0.167, 0.0553], ["Si", 0.8339, 0.5014, 0.0541], ["Si", 0.0008, 0.8336, 0.0537], ["Si", 0.0014, 0.3343, 0.0555], ["C", 0.1667, 0.5, 0.068], ["C", 0.3333, 0.8333, 0.068], ["C", 0.1667, 1.0, 0.068], ["C", 0.3333, 0.3333, 0.068], ["C", 0.5, 0.6667, 0.068], ["C", 0.5, 0.1667, 0.068], ["C", 0.6667, 0.5, 0.068], ["C", 0.8333, 0.8333, 0.068], ["C", 0.6667, 1.0, 0.068], ["C", 0.8333, 0.3333, 0.068], ["C", 0.0, 0.6667, 0.068], ["C", 0.0, 0.1667, 0.068], ["Si", 0.1667, 0.5, 0.109], ["Si", 0.3333, 0.8333, 0.109], ["Si", 0.1667, 1.0, 0.109], ["Si", 0.3333, 0.3333, 0.109], ["Si", 0.5, 0.6667, 0.109], ["Si", 0.5, 0.1667, 0.109], ["Si", 0.6667, 0.5, 0.109], ["Si", 0.8333, 0.8333, 0.109], ["Si", 0.6667, 1.0, 0.109], ["Si", 0.8333, 0.3333, 0.109], ["Si", 0.0, 0.6667, 0.109], ["Si", 0.0, 0.1667, 0.109], ["C", 0.1667, 0.6667, 0.1227], ["C", 0.3333, 0.0, 0.1227], ["C", 0.1667, 0.1667, 0.1227], ["C", 0.3333, 0.5, 0.1227], ["C", 0.5, 0.8333, 0.1227], ["C", 0.5, 0.3333, 0.1227], ["C", 0.6667, 0.6667, 0.1227], ["C", 0.8333, 0.0, 0.1227], ["C", 0.6667, 0.1667, 0.1227], ["C", 0.8333, 0.5, 0.1227], ["C", 0.0, 0.8333, 0.1227], ["C", 0.0, 0.3333, 0.1227], ["Si", 0.1667, 0.6667, 0.1635], ["Si", 0.3333, 0.0, 0.1635], ["Si", 0.1667, 0.1667, 0.1635], ["Si", 0.3333, 0.5, 0.1635], ["Si", 0.5, 0.8333, 0.1635], ["Si", 0.5, 0.3333, 0.1635], ["Si", 0.6667, 0.6667, 0.1635], ["Si", 0.8333, 0.0, 0.1635], ["Si", 0.6667, 0.1667, 0.1635], ["Si", 0.8333, 0.5, 0.1635], ["Si", 0.0, 0.8333, 0.1635], ["Si", 0.0, 0.3333, 0.1635], ["C", 1.0, 0.5, 0.177], ["C", 0.1667, 0.8333, 0.177], ["C", 0.0, 0.0, 0.177], ["C", 0.1667, 0.3333, 0.177], ["C", 0.3333, 0.6667, 0.177], ["C", 0.3333, 0.1667, 0.177], ["C", 0.5, 0.5, 0.177], ["C", 0.6667, 0.8333, 0.177], ["C", 0.5, 1.0, 0.177], ["C", 0.6667, 0.3333, 0.177], ["C", 0.8333, 0.6667, 0.177], ["C", 0.8333, 0.1667, 0.177], ["Si", 1.0, 0.5, 0.218], ["Si", 0.1667, 0.8333, 0.218], ["Si", 0.0, 0.0, 0.218], ["Si", 0.1667, 0.3333, 0.218], ["Si", 0.3333, 0.6667, 0.218], ["Si", 0.3333, 0.1667, 0.218], ["Si", 0.5, 0.5, 0.218], ["Si", 0.6667, 0.8333, 0.218], ["Si", 0.5, 1.0, 0.218], ["Si", 0.6667, 0.3333, 0.218], ["Si", 0.8333, 0.6667, 0.218], ["Si", 0.8333, 0.1667, 0.218], ["C", 0.1667, 0.6667, 0.2317], ["C", 0.3333, 0.0, 0.2317], ["C", 0.1667, 0.1667, 0.2317], ["C", 0.3333, 0.5, 0.2317], ["C", 0.5, 0.8333, 0.2317], ["C", 0.5, 0.3333, 0.2317], ["C", 0.6667, 0.6667, 0.2317], ["C", 0.8333, 0.0, 0.2317], ["C", 0.6667, 0.1667, 0.2317], ["C", 0.8333, 0.5, 0.2317], ["C", 0.0, 0.8333, 0.2317], ["C", 0.0, 0.3333, 0.2317], ["H", 0.1667, 0.6667, 0.2549], ["H", 0.3333, 0.0, 0.2549], ["H", 0.1667, 0.1667, 0.2549], ["H", 0.3333, 0.5, 0.2549], ["H", 0.5, 0.8333, 0.2549], ["H", 0.5, 0.3333, 0.2549], ["H", 0.6667, 0.6667, 0.2549], ["H", 0.8333, 0.0, 0.2549], ["H", 0.6667, 0.1667, 0.2549], ["H", 0.8333, 0.5, 0.2549], ["H", 0.0, 0.8333, 0.2549], ["H", 0.0, 0.3333, 0.2549], ["O", 0.9742, 0.0023, 0.9647], ["O", 0.9842, 0.6964, 0.7912], ["La", 0.2351, 0.9787, 0.7978], ["O", 0.3874, 0.546, 0.7102], ["O", 0.9165, 0.9793, 0.7796], ["O", 0.3563, 0.2964, 0.9084], ["P", 0.6644, 0.3312, 0.7107], ["O", 0.7592, 0.9826, 0.9079], ["La", 0.9644, 0.6028, 0.9295], ["O", 0.1625, 0.4272, 0.7425], ["O", 0.6421, 0.6826, 0.6761], ["O", 0.0041, 0.8545, 0.902], ["O", 0.0309, 0.2199, 0.8411], ["P", 0.8775, 0.9549, 0.7467], ["O", 0.6957, 0.901, 0.8335], ["O", 0.9899, 0.0908, 0.731], ["O", 0.8588, 0.7051, 0.6273], ["O", 0.2637, 0.4711, 0.8756], ["O", 0.6626, 0.8282, 0.6305], ["O", 0.7276, 0.7207, 0.8695], ["O", 0.5054, 0.5056, 0.9616], ["O", 0.4679, 0.992, 0.7851], ["O", 0.6887, 0.3392, 0.9646], ["P", 0.6693, 0.831, 0.665], ["La", 0.8116, 0.7783, 0.8127], ["O", 0.3321, 0.9708, 0.6812], ["O", 0.1871, 0.1912, 0.6823], ["O", 0.3299, 0.6627, 0.9637], ["O", 0.0997, 0.645, 0.8347], ["O", 0.1521, 0.467, 0.6877], ["La", 0.0296, 0.4192, 0.8666], ["O", 0.5573, 0.3464, 0.6893], ["O", 0.7618, 0.4832, 0.7238], ["La", 0.7194, 0.7524, 0.928], ["O", 0.7041, 0.5194, 0.902], ["O", 0.5177, 0.0231, 0.9641], ["O", 0.2577, 0.681, 0.7202], ["O", 0.163, 0.3322, 0.6298], ["La", 0.974, 0.2065, 0.6673], ["P", 0.2357, 0.5238, 0.7169], ["O", 0.0038, 0.5229, 0.6315], ["O", 0.2127, 0.7003, 0.7838], ["O", 0.0047, 0.0263, 0.6278], ["P", 0.8209, 0.3399, 0.8014], ["La", 0.9074, 0.9982, 0.8699], ["P", 0.0782, 0.6336, 0.8021], ["La", 0.4743, 0.6815, 0.8583], ["O", 0.9012, 0.3613, 0.9075], ["P", 0.7135, 0.5606, 0.8683], ["O", 0.9935, 0.4613, 0.7955], ["O", 0.2404, 0.1716, 0.777], ["O", 0.8133, 0.2079, 0.7873], ["La", 0.5487, 0.1249, 0.6583], ["O", 0.1422, 0.3102, 0.9642], ["O", 0.8359, 0.671, 0.9637], ["O", 0.7303, 0.3971, 0.7888], ["O", 0.3375, 0.1575, 0.6299], ["La", 0.5873, 0.0457, 0.8284], ["O", 0.4149, 0.8618, 0.8551], ["O", 0.3523, 0.0207, 0.9068], ["O", 0.1669, 0.6751, 0.9006], ["O", 0.6632, 0.8549, 0.9651], ["O", 0.0574, 0.1789, 0.9038], ["La", 0.0453, 0.713, 0.7338], ["O", 0.8914, 0.8188, 0.7378], ["La", 0.4707, 0.941, 0.7407], ["O", 0.5265, 0.4997, 0.6266], ["O", 0.341, 0.6413, 0.6289], ["La", 0.1602, 0.0494, 0.9316], ["La", 0.8926, 0.1809, 0.9366], ["O", 0.243, 0.9389, 0.7437], ["La", 0.3062, 0.4679, 0.9282], ["O", 0.0348, 0.721, 0.6841], ["La", 0.4894, 0.3753, 0.7966], ["La", 0.5354, 0.2687, 0.9265], ["La", 0.2615, 0.7335, 0.6634], ["La", 0.0859, 0.2594, 0.7903], ["O", 0.8133, 0.1633, 0.6302], ["O", 0.3507, 0.1774, 0.9648], ["O", 0.6707, 0.3366, 0.6286], ["La", 0.2906, 0.1805, 0.7281], ["O", 0.4892, 0.6921, 0.9081], ["O", 0.5525, 0.4714, 0.8549], ["O", 0.7162, 0.9074, 0.7417], ["O", 0.6329, 0.6272, 0.7839], ["O", 0.802, 0.3169, 0.8342], ["La", 0.1951, 0.8596, 0.8703], ["La", 0.4046, 0.8482, 0.9289], ["O", 0.4537, 0.9495, 0.6259], ["O", 0.8204, 0.9496, 0.6744], ["La", 0.8173, 0.5416, 0.66], ["O", 0.0009, 0.4786, 0.9654], ["O", 0.5715, 0.199, 0.7299], ["La", 0.2785, 0.2724, 0.8593], ["O", 0.061, 0.9372, 0.8369], ["O", 0.3038, 0.4, 0.8156], ["O", 0.1685, 0.8338, 0.962], ["La", 0.1227, 0.968, 0.6602], ["O", 0.552, 0.8645, 0.676], ["La", 0.6207, 0.6186, 0.734], ["O", 0.3954, 0.1451, 0.8302], ["O", 0.7628, 0.2977, 0.6911], ["O", 0.4666, 0.3882, 0.747], ["La", 0.3688, 0.4254, 0.6612]]}, "structure_after_r2scan": {"lattice_angstrom": [[9.228, 5.328, 0.0], [-9.228, 5.328, 0.0], [0.0, 0.0, 46.191]], "sites_fractional": [["Si", 0.9987, 0.5017, 0.5959], ["Si", 0.1661, 0.8327, 0.5845], ["Si", 0.0016, 0.0067, 0.5935], ["Si", 0.1643, 0.3318, 0.5948], ["Si", 0.3376, 0.6601, 0.5945], ["Si", 0.3341, 0.1673, 0.5941], ["Si", 0.5046, 0.4986, 0.5923], ["Si", 0.6674, 0.8321, 0.5944], ["Si", 0.4879, 0.9857, 0.5925], ["Si", 0.6668, 0.3352, 0.5933], ["Si", 0.8354, 0.6711, 0.5927], ["Si", 0.8276, 0.1653, 0.5958], ["C", 0.1692, 0.6654, 0.5808], ["C", 0.3315, 0.0003, 0.5782], ["C", 0.1686, 0.1689, 0.5798], ["C", 0.3331, 0.4957, 0.5799], ["C", 0.5003, 0.8277, 0.5798], ["C", 0.5001, 0.3308, 0.5791], ["C", 0.6687, 0.6692, 0.5794], ["C", 0.8317, 0.0005, 0.5808], ["C", 0.6597, 0.1613, 0.5811], ["C", 0.8349, 0.5023, 0.58], ["C", 0.0013, 0.8374, 0.5789], ["C", 0.9971, 0.3334, 0.5816], ["Si", 0.1671, 0.6652, 0.5385], ["Si", 0.3337, 0.0013, 0.5375], ["Si", 0.1674, 0.168, 0.5392], ["Si", 0.3333, 0.4988, 0.5392], ["Si", 0.5008, 0.8319, 0.539], ["Si", 0.4995, 0.3326, 0.5388], ["Si", 0.6667, 0.6671, 0.5388], ["Si", 0.8327, 0.0005, 0.5395], ["Si", 0.6655, 0.1654, 0.5396], ["Si", 0.8331, 0.4997, 0.5392], ["Si", 0.9996, 0.8344, 0.5378], ["Si", 0.9987, 0.3328, 0.54], ["C", 0.1667, 0.5, 0.5253], ["C", 0.3333, 0.8333, 0.5253], ["C", 0.1667, 1.0, 0.5253], ["C", 0.3333, 0.3333, 0.5253], ["C", 0.5, 0.6667, 0.5253], ["C", 0.5, 0.1667, 0.5253], ["C", 0.6667, 0.5, 0.5253], ["C", 0.8333, 0.8333, 0.5253], ["C", 0.6667, 1.0, 0.5253], ["C", 0.8333, 0.3333, 0.5253], ["C", 0.0, 0.6667, 0.5253], ["C", 0.0, 0.1667, 0.5253], ["Si", 0.1667, 0.5, 0.4843], ["Si", 0.3333, 0.8333, 0.4843], ["Si", 0.1667, 1.0, 0.4843], ["Si", 0.3333, 0.3333, 0.4843], ["Si", 0.5, 0.6667, 0.4843], ["Si", 0.5, 0.1667, 0.4843], ["Si", 0.6667, 0.5, 0.4843], ["Si", 0.8333, 0.8333, 0.4843], ["Si", 0.6667, 1.0, 0.4843], ["Si", 0.8333, 0.3333, 0.4843], ["Si", 0.0, 0.6667, 0.4843], ["Si", 0.0, 0.1667, 0.4843], ["C", 0.1667, 0.6667, 0.4706], ["C", 0.3333, 0.0, 0.4706], ["C", 0.1667, 0.1667, 0.4706], ["C", 0.3333, 0.5, 0.4706], ["C", 0.5, 0.8333, 0.4706], ["C", 0.5, 0.3333, 0.4706], ["C", 0.6667, 0.6667, 0.4706], ["C", 0.8333, 0.0, 0.4706], ["C", 0.6667, 0.1667, 0.4706], ["C", 0.8333, 0.5, 0.4706], ["C", 0.0, 0.8333, 0.4706], ["C", 0.0, 0.3333, 0.4706], ["Si", 0.1667, 0.6667, 0.4297], ["Si", 0.3333, 0.0, 0.4297], ["Si", 0.1667, 0.1667, 0.4297], ["Si", 0.3333, 0.5, 0.4297], ["Si", 0.5, 0.8333, 0.4297], ["Si", 0.5, 0.3333, 0.4297], ["Si", 0.6667, 0.6667, 0.4297], ["Si", 0.8333, 0.0, 0.4297], ["Si", 0.6667, 0.1667, 0.4297], ["Si", 0.8333, 0.5, 0.4297], ["Si", 0.0, 0.8333, 0.4297], ["Si", 0.0, 0.3333, 0.4297], ["C", 1.0, 0.5, 0.4162], ["C", 0.1667, 0.8333, 0.4162], ["C", 0.0, 0.0, 0.4162], ["C", 0.1667, 0.3333, 0.4162], ["C", 0.3333, 0.6667, 0.4162], ["C", 0.3333, 0.1667, 0.4162], ["C", 0.5, 0.5, 0.4162], ["C", 0.6667, 0.8333, 0.4162], ["C", 0.5, 1.0, 0.4162], ["C", 0.6667, 0.3333, 0.4162], ["C", 0.8333, 0.6667, 0.4162], ["C", 0.8333, 0.1667, 0.4162], ["Si", 1.0, 0.5, 0.3752], ["Si", 0.1667, 0.8333, 0.3752], ["Si", 0.0, 0.0, 0.3752], ["Si", 0.1667, 0.3333, 0.3752], ["Si", 0.3333, 0.6667, 0.3752], ["Si", 0.3333, 0.1667, 0.3752], ["Si", 0.5, 0.5, 0.3752], ["Si", 0.6667, 0.8333, 0.3752], ["Si", 0.5, 1.0, 0.3752], ["Si", 0.6667, 0.3333, 0.3752], ["Si", 0.8333, 0.6667, 0.3752], ["Si", 0.8333, 0.1667, 0.3752], ["C", 0.1667, 0.6667, 0.3616], ["C", 0.3333, 0.0, 0.3616], ["C", 0.1667, 0.1667, 0.3616], ["C", 0.3333, 0.5, 0.3616], ["C", 0.5, 0.8333, 0.3616], ["C", 0.5, 0.3333, 0.3616], ["C", 0.6667, 0.6667, 0.3616], ["C", 0.8333, 0.0, 0.3616], ["C", 0.6667, 0.1667, 0.3616], ["C", 0.8333, 0.5, 0.3616], ["C", 0.0, 0.8333, 0.3616], ["C", 0.0, 0.3333, 0.3616], ["H", 0.1667, 0.6667, 0.3384], ["H", 0.3333, 0.0, 0.3384], ["H", 0.1667, 0.1667, 0.3384], ["H", 0.3333, 0.5, 0.3384], ["H", 0.5, 0.8333, 0.3384], ["H", 0.5, 0.3333, 0.3384], ["H", 0.6667, 0.6667, 0.3384], ["H", 0.8333, 0.0, 0.3384], ["H", 0.6667, 0.1667, 0.3384], ["H", 0.8333, 0.5, 0.3384], ["H", 0.0, 0.8333, 0.3384], ["H", 0.0, 0.3333, 0.3384], ["Si", 0.9999, 0.4969, 0.0006], ["Si", 0.1658, 0.8321, 0.9978], ["Si", 0.9956, 0.998, 0.9998], ["Si", 0.1655, 0.3277, 0.9991], ["Si", 0.3298, 0.6626, 0.9988], ["Si", 0.3374, 0.1684, 0.9998], ["Si", 0.5025, 0.5019, 0.9974], ["Si", 0.66, 0.8347, 0.0004], ["Si", 0.4992, 0.0013, 0.9987], ["Si", 0.6725, 0.3386, 0.9995], ["Si", 0.8336, 0.6679, 0.9995], ["Si", 0.8315, 0.1659, 0.0102], ["C", 0.1658, 0.6659, 0.0129], ["C", 0.3331, 0.9995, 0.0127], ["C", 0.1663, 0.1638, 0.0131], ["C", 0.3325, 0.4971, 0.0122], ["C", 0.4948, 0.8329, 0.0134], ["C", 0.5037, 0.3364, 0.0128], ["C", 0.6664, 0.669, 0.0127], ["C", 0.8307, 0.9983, 0.0147], ["C", 0.665, 0.1674, 0.0139], ["C", 0.8358, 0.5024, 0.0138], ["C", 0.0004, 0.8342, 0.0129], ["C", 0.0013, 0.3314, 0.0146], ["Si", 0.1665, 0.6673, 0.0539], ["Si", 0.3326, 0.9988, 0.0538], ["Si", 0.1672, 0.1659, 0.054], ["Si", 0.3336, 0.4991, 0.0535], ["Si", 0.4977, 0.8324, 0.0541], ["Si", 0.5008, 0.3347, 0.0538], ["Si", 0.6658, 0.6663, 0.0538], ["Si", 0.833, 0.9987, 0.0558], ["Si", 0.665, 0.1665, 0.0555], ["Si", 0.8336, 0.5013, 0.0543], ["Si", 0.0009, 0.8335, 0.0539], ["Si", 0.0013, 0.3338, 0.0557], ["C", 0.1667, 0.5, 0.068], ["C", 0.3333, 0.8333, 0.068], ["C", 0.1667, 1.0, 0.068], ["C", 0.3333, 0.3333, 0.068], ["C", 0.5, 0.6667, 0.068], ["C", 0.5, 0.1667, 0.068], ["C", 0.6667, 0.5, 0.068], ["C", 0.8333, 0.8333, 0.068], ["C", 0.6667, 1.0, 0.068], ["C", 0.8333, 0.3333, 0.068], ["C", 0.0, 0.6667, 0.068], ["C", 0.0, 0.1667, 0.068], ["Si", 0.1667, 0.5, 0.109], ["Si", 0.3333, 0.8333, 0.109], ["Si", 0.1667, 1.0, 0.109], ["Si", 0.3333, 0.3333, 0.109], ["Si", 0.5, 0.6667, 0.109], ["Si", 0.5, 0.1667, 0.109], ["Si", 0.6667, 0.5, 0.109], ["Si", 0.8333, 0.8333, 0.109], ["Si", 0.6667, 1.0, 0.109], ["Si", 0.8333, 0.3333, 0.109], ["Si", 0.0, 0.6667, 0.109], ["Si", 0.0, 0.1667, 0.109], ["C", 0.1667, 0.6667, 0.1227], ["C", 0.3333, 0.0, 0.1227], ["C", 0.1667, 0.1667, 0.1227], ["C", 0.3333, 0.5, 0.1227], ["C", 0.5, 0.8333, 0.1227], ["C", 0.5, 0.3333, 0.1227], ["C", 0.6667, 0.6667, 0.1227], ["C", 0.8333, 0.0, 0.1227], ["C", 0.6667, 0.1667, 0.1227], ["C", 0.8333, 0.5, 0.1227], ["C", 0.0, 0.8333, 0.1227], ["C", 0.0, 0.3333, 0.1227], ["Si", 0.1667, 0.6667, 0.1635], ["Si", 0.3333, 0.0, 0.1635], ["Si", 0.1667, 0.1667, 0.1635], ["Si", 0.3333, 0.5, 0.1635], ["Si", 0.5, 0.8333, 0.1635], ["Si", 0.5, 0.3333, 0.1635], ["Si", 0.6667, 0.6667, 0.1635], ["Si", 0.8333, 0.0, 0.1635], ["Si", 0.6667, 0.1667, 0.1635], ["Si", 0.8333, 0.5, 0.1635], ["Si", 0.0, 0.8333, 0.1635], ["Si", 0.0, 0.3333, 0.1635], ["C", 1.0, 0.5, 0.177], ["C", 0.1667, 0.8333, 0.177], ["C", 0.0, 0.0, 0.177], ["C", 0.1667, 0.3333, 0.177], ["C", 0.3333, 0.6667, 0.177], ["C", 0.3333, 0.1667, 0.177], ["C", 0.5, 0.5, 0.177], ["C", 0.6667, 0.8333, 0.177], ["C", 0.5, 1.0, 0.177], ["C", 0.6667, 0.3333, 0.177], ["C", 0.8333, 0.6667, 0.177], ["C", 0.8333, 0.1667, 0.177], ["Si", 1.0, 0.5, 0.218], ["Si", 0.1667, 0.8333, 0.218], ["Si", 0.0, 0.0, 0.218], ["Si", 0.1667, 0.3333, 0.218], ["Si", 0.3333, 0.6667, 0.218], ["Si", 0.3333, 0.1667, 0.218], ["Si", 0.5, 0.5, 0.218], ["Si", 0.6667, 0.8333, 0.218], ["Si", 0.5, 1.0, 0.218], ["Si", 0.6667, 0.3333, 0.218], ["Si", 0.8333, 0.6667, 0.218], ["Si", 0.8333, 0.1667, 0.218], ["C", 0.1667, 0.6667, 0.2317], ["C", 0.3333, 0.0, 0.2317], ["C", 0.1667, 0.1667, 0.2317], ["C", 0.3333, 0.5, 0.2317], ["C", 0.5, 0.8333, 0.2317], ["C", 0.5, 0.3333, 0.2317], ["C", 0.6667, 0.6667, 0.2317], ["C", 0.8333, 0.0, 0.2317], ["C", 0.6667, 0.1667, 0.2317], ["C", 0.8333, 0.5, 0.2317], ["C", 0.0, 0.8333, 0.2317], ["C", 0.0, 0.3333, 0.2317], ["H", 0.1667, 0.6667, 0.2549], ["H", 0.3333, 0.0, 0.2549], ["H", 0.1667, 0.1667, 0.2549], ["H", 0.3333, 0.5, 0.2549], ["H", 0.5, 0.8333, 0.2549], ["H", 0.5, 0.3333, 0.2549], ["H", 0.6667, 0.6667, 0.2549], ["H", 0.8333, 0.0, 0.2549], ["H", 0.6667, 0.1667, 0.2549], ["H", 0.8333, 0.5, 0.2549], ["H", 0.0, 0.8333, 0.2549], ["H", 0.0, 0.3333, 0.2549], ["O", 0.9698, 0.9964, 0.9648], ["O", 0.9612, 0.6959, 0.7927], ["La", 0.2372, 0.9842, 0.7966], ["O", 0.3914, 0.5514, 0.7117], ["O", 0.9279, 0.0108, 0.775], ["O", 0.3736, 0.2928, 0.9058], ["P", 0.6867, 0.3368, 0.7105], ["O", 0.7642, 0.9883, 0.9097], ["La", 0.9674, 0.5985, 0.9322], ["O", 0.1671, 0.4409, 0.7446], ["O", 0.6425, 0.6874, 0.6764], ["O", 0.9868, 0.8509, 0.9033], ["O", 0.0295, 0.2208, 0.8409], ["P", 0.8767, 0.9716, 0.7425], ["O", 0.6827, 0.8937, 0.836], ["O", 0.9668, 0.1054, 0.7246], ["O", 0.8582, 0.7012, 0.627], ["O", 0.2653, 0.4653, 0.876], ["O", 0.6613, 0.8295, 0.6305], ["O", 0.7436, 0.6947, 0.8625], ["O", 0.5097, 0.5097, 0.9619], ["O", 0.4675, 0.9866, 0.785], ["O", 0.69, 0.3383, 0.9647], ["P", 0.6721, 0.8354, 0.6646], ["La", 0.8086, 0.8125, 0.8069], ["O", 0.356, 0.9935, 0.6844], ["O", 0.2016, 0.2035, 0.6839], ["O", 0.328, 0.657, 0.9634], ["O", 0.0652, 0.6358, 0.837], ["O", 0.1561, 0.4776, 0.6896], ["La", 0.0298, 0.414, 0.8687], ["O", 0.5794, 0.3511, 0.6893], ["O", 0.7864, 0.4912, 0.7229], ["La", 0.73, 0.7662, 0.9316], ["O", 0.7105, 0.5057, 0.9003], ["O", 0.5115, 0.0209, 0.9634], ["O", 0.269, 0.6929, 0.722], ["O", 0.1615, 0.3295, 0.6304], ["La", 0.9735, 0.212, 0.6694], ["P", 0.2417, 0.5333, 0.7185], ["O", 0.0061, 0.5234, 0.6309], ["O", 0.1967, 0.7089, 0.7878], ["O", 0.0082, 0.0171, 0.6282], ["P", 0.8165, 0.3389, 0.804], ["La", 0.9019, 0.0011, 0.8705], ["P", 0.0558, 0.6352, 0.804], ["La", 0.4466, 0.6766, 0.8548], ["O", 0.8898, 0.3558, 0.9085], ["P", 0.6718, 0.5424, 0.8722], ["O", 0.9822, 0.465, 0.7958], ["O", 0.2502, 0.188, 0.7757], ["O", 0.8133, 0.2054, 0.7918], ["La", 0.5641, 0.1352, 0.6568], ["O", 0.1459, 0.3097, 0.9639], ["O", 0.8354, 0.6686, 0.9641], ["O", 0.7148, 0.3808, 0.7908], ["O", 0.3386, 0.1532, 0.6293], ["La", 0.5769, 0.0519, 0.8283], ["O", 0.3956, 0.8557, 0.8529], ["O", 0.3427, 0.0031, 0.9079], ["O", 0.1633, 0.6661, 0.9008], ["O", 0.6582, 0.8577, 0.9658], ["O", 0.0629, 0.1868, 0.9036], ["La", 0.0539, 0.7234, 0.7336], ["O", 0.9002, 0.8397, 0.7354], ["La", 0.4842, 0.9476, 0.7395], ["O", 0.5226, 0.4985, 0.6267], ["O", 0.3381, 0.6422, 0.6296], ["La", 0.1551, 0.0436, 0.9322], ["La", 0.9011, 0.1904, 0.9383], ["O", 0.248, 0.9453, 0.7439], ["La", 0.32, 0.4586, 0.9279], ["O", 0.0566, 0.7395, 0.6839], ["La", 0.4901, 0.384, 0.7944], ["La", 0.5303, 0.2365, 0.9288], ["La", 0.2849, 0.7518, 0.6657], ["La", 0.0941, 0.2768, 0.7894], ["O", 0.8134, 0.1631, 0.6311], ["O", 0.3473, 0.176, 0.9645], ["O", 0.6756, 0.3444, 0.6285], ["La", 0.3205, 0.1888, 0.7262], ["O", 0.5047, 0.6849, 0.9044], ["O", 0.5614, 0.4345, 0.853], ["O", 0.7093, 0.9062, 0.7414], ["O", 0.6328, 0.6388, 0.783], ["O", 0.8018, 0.3278, 0.8371], ["La", 0.1816, 0.8527, 0.8708], ["La", 0.4032, 0.8355, 0.9293], ["O", 0.4395, 0.9466, 0.6264], ["O", 0.8212, 0.9547, 0.6741], ["La", 0.8352, 0.5456, 0.6596], ["O", 0.9991, 0.4702, 0.9662], ["O", 0.5955, 0.2092, 0.7309], ["La", 0.2674, 0.2571, 0.8583], ["O", 0.0716, 0.9571, 0.8387], ["O", 0.3139, 0.4167, 0.8176], ["O", 0.1639, 0.8291, 0.9621], ["La", 0.1406, 0.9882, 0.6615], ["O", 0.5544, 0.869, 0.6762], ["La", 0.6329, 0.6267, 0.7312], ["O", 0.4004, 0.1462, 0.8285], ["O", 0.7812, 0.2974, 0.6908], ["O", 0.488, 0.399, 0.7451], ["La", 0.3679, 0.4395, 0.6607]]}, "definitions": "The barrier for holes is the channel's valence edge less the insulator's, and that for electrons is the insulator's conduction edge less the channel's. By our own rule, the glass's valence edge passes over one filled level for every 20 anions, which in oxides usually puts it 0.2 to 0.7 eV under the highest, and with nitrogen can put it further. Its conduction edge passes over up to as many empty levels that are spread over fewer than ten atoms.", "run_times": ["r²SCAN and HSE06 on the channel's crystal (8 atoms): 8 s on 16 vCPUs (Intel Xeon).", "melt, quench and vibrations of the glass with PET-MAD, 6 runs (97 atoms): 1,382 to 1,600 s each on 4 vCPUs (Intel Xeon).", "r²SCAN relaxation of the glass in the DFT code, 6 runs (97 atoms): 330 to 1,304 s each on 16 vCPUs (Intel Xeon).", "levels of the glass in the DFT code, once with HSE06 and twice with dielectric-dependent PBE0, 6 runs (97 atoms): 269 to 542 s each on 16 vCPUs (AMD EPYC, Intel Xeon).", "melt and quench of the insulator on the channel with PET-MAD, 10 runs (272 atoms): 745 to 1,387 s each on 16 vCPUs (AMD EPYC, Intel Xeon).", "r²SCAN relaxation of the stack in the DFT code, 10 runs (368 atoms): 270 to 1,021 s each on 16 vCPUs (AMD EPYC, Intel Xeon)."]}